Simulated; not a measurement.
{"formula": "Ag5In2", "space_group": "C2/c", "property": "electric field gradients and quadrupole couplings", "method": {"name": "r²SCAN", "program": "dft", "known_error": "In our tests on 74 crystals, 83 quadrupole couplings of various elements lay typically 10% from the measured ones, and within 25% four times in five, though small ones can be far off."}, "notes": ["The gradients are for atoms at rest. Vzz is the tensor's principal value of largest size. A coupling is the size of eQVzz/h, for the isotope's tabulated quadrupole moment Q (Stone, IAEA, INDC(NDS)-0833, 2021). A site's number counts its element's sites in the structure's order.", "Spin–orbit coupling is left out, which can move the gradients at and beside In. In our tests it moved some heavy elements' by next to nothing, and Bi's in Bi₂Se₃ by over half."], "caution": "Some of these results are doubtful; see the notes after them.", "structure": {"cell": {"a": 17.701, "b": 5.118, "c": 5.822, "beta": 91.45}, "sites": [["Ag", "4e", 0, 0.093, 0.25], ["Ag", "8f", 0.1452, 0.089, 0.528], ["Ag", "8f", 0.2184, 0.4183, 0.182], ["In", "8f", 0.0785, 0.3964, 0.8942]], "relaxed_in": "r²SCAN", "starting_structure": "a calculated one from the Alexandria database"}, "values": {"sites": {"Ag1": {"Vzz_1e21_V_per_m2": null}, "Ag2": {"Vzz_1e21_V_per_m2": -1.22, "asymmetry": 0.55}, "Ag3": {"Vzz_1e21_V_per_m2": -1.46, "asymmetry": 0.92}, "In": {"Vzz_1e21_V_per_m2": -4.93, "asymmetry": 0.23, "Vzz_axis": "at 39° to its shortest bond (to Ag)", "isotope": "115In", "quadrupole_coupling_size_MHz": 92.1, "highest_NQR_line_MHz": 15.3}}}, "ground_state": {"method": "r²SCAN", "program": "dft", "energy_above_hull_meV_per_atom": 36, "magnetic_order": "none"}, "notes_on_the_results": {"notes": ["In 10²¹ V/m², Vzz comes out as −0.92 (asymmetry 0.87) at Ag1. That isn't given as a value, since it changes much with the k-points.", "At In, a coarser mesh of k-points changes the gradient by 9%.", "By Löwdin's projections, In's p orbital along the axis of Vzz holds 0.93 electrons, and the two across it 0.76 each on average. These counts move charge from anions to cations, so they compare only between sites with like neighbours, and to about 0.03 electron. In our tests an imbalance of under 0.2 electron followed the gradient poorly.", "At Ag2 and Ag3, a coarser mesh of k-points may change the gradient by up to a quarter, or by 0.04 × 10²¹ V/m² where it is small.", "Where the asymmetry is near 1, Vzz's sign and axis say little.", "The remaining notes are on the crystal's structure and ground state.", "Another structure of this formula, one from Alexandria in space group Cccm, lies 13 meV per atom below the crystal."]}, "run_times": {"this_property": ["r²SCAN single point with electric field gradients, 2 runs (14 atoms): 21 s (405 k-points) and 40 s (720 k-points) on 16 vCPUs (Intel Xeon).", "r²SCAN single point (14 atoms, 405 k-points): 40 s on 16 vCPUs (Intel Xeon).", "Together these used 27 vCPU-minutes."]}}